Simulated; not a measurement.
{"formula": "Cu4O3", "space_group": "I4_1/amd", "property": "relaxed structure and ground state", "method": {"name": "r²SCAN+rVV10", "program": "dft", "in_general": "The crystal is relaxed with density functional theory in a plane-wave PAW code, using r²SCAN+rVV10, with spin. That is r²SCAN, a meta-GGA functional, with the nonlocal rVV10 term for dispersion forces. DFT starts from a learned potential's guess (PET-MAD or PET-OMat) where that lies near the starting structure, and from the starting structure too where the guess goes far. A few collinear magnetic orders are tried wherever a moment survives, and the relaxation keeps the starting symmetry unless such an order lowers it. All this is at 0 K, for perfectly ordered crystals, without zero-point energy, spin–orbit coupling or a Hubbard U.", "caveats": ["r²SCAN binds monovalent Cu in oxides too weakly against divalent Cu and the metal, by about 0.1 eV for each Cu atom in our test against measurement. So it makes Cu₂O unstable against CuO and Cu, though the real one is stable."]}, "notes": ["r²SCAN binds monovalent Cu in oxides too weakly against divalent Cu and the metal, by about 0.1 eV for each Cu atom in our test against measurement. So it makes Cu₂O unstable against CuO and Cu, though the real one is stable."], "structure": {"origin_choice": 2, "cell": {"a": 5.765, "c": 9.849}, "sites": [["Cu", "8c", 0, 0, 0], ["Cu", "8d", 0, 0, 0.5], ["O", "4a", 0, 0.75, 0.125], ["O", "8e", 0, 0.25, 0.1362]], "relaxed_in": "r²SCAN+rVV10", "starting_structure": "a measured one from the Crystallography Open Database", "before_relaxation": {"space_group": "I4_1/amd", "origin_choice": 2, "cell": {"a": 5.837, "c": 9.932}, "sites": [["Cu", "8c", 0, 0, 0], ["Cu", "8d", 0, 0, 0.5], ["O", "4a", 0, 0.75, 0.125], ["O", "8e", 0, 0.25, 0.1327]]}}, "values": {"volume_Å3_per_atom": 11.69, "density_g_per_cm3": 6.13, "formation_energy_eV_per_atom": -0.662, "cohesive_energy_eV_per_atom": 4.24, "band_gap_eV": 0.62, "least_direct_gap_eV": 0.72, "magnetic_order": "antiferromagnetic", "net_spin_moment_μB_per_formula_unit": 0.0, "largest_atomic_spin_moment_μB": 0.58}, "measured": ["Measured at an unlisted temperature: a = 5.837 Å and c = 9.932 Å (O’Keeffe and Bovin, American Mineralogist 63, 180, 1978; COD 9000603). The relaxed volume is 3.3% smaller. In the measured cell, the relaxed fractional coordinates put every atom within 0.04 Å of its measured place."], "notes_on_the_results": {"notes": ["Relaxed Cu₄O₃: space group I4_1/amd, 14 atoms in the primitive cell, 11.69 Å³ per atom, 6.13 g/cm³", "Neighbours: Cu1 has 4 O (2 at 1.90 and 2 at 1.97 Å) and 4 Cu at 2.88 Å [CuO₄ square, angles 83 to 97°]. Cu2 has 2 O at 1.83 Å (180° apart) and 4 Cu at 2.88 Å. O1 has 4 Cu at 1.90 Å. O2 has 4 Cu (2 at 1.83 and 2 at 1.97 Å).", "Formation energy: −0.662 eV per atom, from fcc Cu (space group Fm-3m) and O₂ molecules.", "Magnetism: antiferromagnetic, with no net moment. Spins are opposed in half of the Cu1–Cu1 pairs at 2.88 Å and in 3/4 at 3.20 Å. The moments within atomic spheres, whose radii are about 0.4 of each atom's shortest bond and so grow with it, are Cu1 ±0.57; O2 ±0.15 and 0.00 μB.", "This is the lowest state found from nine collinear starts. On the structure relaxed from parallel spins, rougher runs with fewer k-points give the states these energies in meV per magnetic atom, by the share of Cu1–Cu1 pairs that are opposed: this order (half at 2.88 Å, 3/4 at 3.20 Å and half at 5.71 Å), −29; half at 2.88 Å, 1/4 at 3.20 Å and half at 5.71 Å, −23; all at 2.88 Å, half at 3.20 Å and all at 5.71 Å, −18.8; all at 2.88 Å, half at 3.20 Å and none at 5.71 Å, −15.4; parallel, 0. With each relaxed and with the full k-points, this state lies 31 meV per magnetic atom below parallel spins. The list leaves out further states, from −15.3 up. In the list, the state at 0 is a metal. The atoms that count as magnetic here are half of the Cu.", "This order strains the crystal by up to 0.4% and shifts atoms by up to 0.02 Å, which is averaged out in the structure above.", "Band gap (r²SCAN+rVV10): 0.62 eV, indirect. The least direct gap is 0.72 eV. That is in the zone of the magnetic cell, which is twice as large as the crystal's primitive cell and folds its bands."]}, "run_times": {"this_calculation": ["r²SCAN+rVV10 single point, 4 runs (14 atoms): from 7 s (200 k-points, light settings) to 12 s (6×6×6 k-mesh, spin-polarised, light settings) on 4 vCPUs (AMD EPYC), summing to 39 s.", "r²SCAN+rVV10 single point, 10 runs (spin-polarised): from 8 s (14 atoms, 200 k-points, light settings) to 40 s (28 atoms, 128 k-points) on 16 vCPUs, summing to 3.4 min.", "r²SCAN+rVV10 relaxation, 2 runs (spin-polarised): 10 s (14 atoms, 245 k-points, 5 steps) and 53 s (28 atoms, 60 k-points, 4 steps) on 16 vCPUs.", "r²SCAN+rVV10 single point with band energies, 3 runs (28 atoms, 128 k-points, spin-polarised): from 21 s (bands at 7 k-points) to 59 s (bands at 102 k-points) on 16 vCPUs, summing to 2.0 min.", "Together these used 1.8 vCPU-hours."]}}